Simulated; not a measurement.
{"formula": "Mg5Au3Zn", "space_group": "P6_3/mcm", "property": "electric field gradients and quadrupole couplings", "method": {"name": "r²SCAN", "program": "dft", "known_error": "These runs use's own PAW data, which differ from the ground state's."}, "notes": ["The gradients are for atoms at rest. Vzz is the tensor's principal value of largest size. A coupling is the size of eQVzz/h, for the isotope's tabulated quadrupole moment Q (Stone, IAEA, INDC(NDS)-0833, 2021). A site's number counts its element's sites in the structure's order.", "Spin–orbit coupling is left out, which can move the gradients at and beside Au. In our tests it moved some heavy elements' by next to nothing, and Bi's in Bi₂Se₃ by over half."], "caution": "Some of these results are doubtful; see the notes after them.", "values": {"sites": {"Mg1": {"Vzz_1e21_V_per_m2": -0.41, "asymmetry": 0.0, "isotope": "25Mg", "quadrupole_coupling_size_MHz": 1.99, "highest_NQR_line_MHz": 0.598}, "Mg2": {"Vzz_1e21_V_per_m2": 0.91, "asymmetry": 0.52, "isotope": "25Mg", "quadrupole_coupling_size_MHz": 4.39, "highest_NQR_line_MHz": 1.26}, "Au": {"Vzz_1e21_V_per_m2": -9.05, "asymmetry": 0.94, "Vzz_axis": "at right angles to c", "isotope": "197Au", "quadrupole_coupling_size_MHz": 120, "highest_NQR_line_MHz": 68.0}, "Zn": {"Vzz_1e21_V_per_m2": -1.3, "asymmetry": 0.0, "isotope": "67Zn", "quadrupole_coupling_size_MHz": 3.83, "highest_NQR_line_MHz": 1.15}}}, "structure": {"cell": {"a": 8.073, "c": 5.745}, "sites": [["Mg", "4d", "1/3", "2/3", 0], ["Mg", "6g", 0.3082, 0, 0.25], ["Au", "6g", 0.6432, 0, 0.25], ["Zn", "2b", 0, 0, 0]], "relaxed_in": "r²SCAN", "starting_structure": "a calculated one from the Alexandria database"}, "ground_state": {"method": "r²SCAN", "program": "dft", "energy_above_hull_meV_per_atom": 36, "magnetic_order": "none"}, "notes_on_the_results": {"notes": ["At Au, a coarser mesh of k-points changes the gradient by 14%.", "By Löwdin's projections in the DFT code, Au's d orbitals hold 9.83 electrons, and dxy + dx²−y² − (dxz + dyz)/2 − dz² is +0.01, with z along the axis of Vzz. These counts move charge from anions to cations, so they compare only between sites with like neighbours, and to about 0.03 electron. A positive imbalance makes Vzz more positive, but uneven p orbitals, which aren't counted, often outweigh it.", "The gradient at Au is less sure than the known error says. Those of linear gold(I) were 11 to 38% too small, and those of square-planar gold(III) up to 1.9 mm/s off, most of all where the measured one is near zero.", "At Mg1, Mg2 and Zn, a coarser mesh of k-points may change the gradient by up to a quarter, or by 0.04 × 10²¹ V/m² where it is small.", "Where the asymmetry is near 1, Vzz's sign and axis say little."]}, "run_times": {"this_property": ["r²SCAN single point with electric field gradients (18 atoms, 704 k-points): 39 s on 4 vCPUs (Intel Xeon).", "r²SCAN single point with electric field gradients on a coarser k-mesh as a check (18 atoms, 324 k-points): 52 s on 4 vCPUs (Intel Xeon).", "r²SCAN single point (18 atoms, 324 k-points): 37 s on 4 vCPUs (AMD EPYC).", "Together these used 8.5 vCPU-minutes."]}}